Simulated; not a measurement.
{"formula": "Ge", "space_group": "Fd-3m", "property": "self-trapping of a carrier as a small polaron", "of": {"carrier": "electron"}, "method": {"name": "r²SCAN supercell at one k-point, searched from several distortions in PBEsol, with the carrier's self-interaction avoided by taking its energy from an orbital of the distorted, neutral cell and its forces from a run with a twentieth of it", "program": "VASP 6.6.1, with our DFT code for the permittivities", "known_error": "In 34 cases in oxides and halides, of which only three were free holes, it agreed with measurement on whether a carrier traps itself."}, "caution": "The crystal's structure or ground state is in some doubt; see the notes after the results.", "values": {"trapping_energy_eV": 0.0}, "structure": {"origin_choice": 2, "cell": {"a": 5.673}, "sites": [["Ge", "8a", 0.125, 0.125, 0.125]], "relaxed_in": "r²SCAN", "starting_structure": "a measured one from the Crystallography Open Database"}, "ground_state": {"method": "r²SCAN", "program": "our DFT code", "energy_above_hull_meV_per_atom": 0, "magnetic_order": "none"}, "notes_on_the_results": {"notes": ["The supercell has 54 atoms, and its images lie 12.0 Å apart. In that cell, at one mean-value k-point, away from Γ, VASP relaxed one starting distortion with PBEsol, in which it never bound the electron, and then that one with r²SCAN. In r²SCAN, at that k-point, the undistorted cell's lowest empty orbital is 100% on Ge, counting only what lies within spheres about the atoms, which would miss much of it if it is s-like.", "No self-trapped electron was found. From the likeliest starting structure it spread too far to count as localised in both functionals, even when the forces that it exerts on the atoms were artificially increased. So the trapping energy is given as 0. A large polaron, wider than the cell, isn't ruled out.", "The remaining notes are on the crystal's structure and ground state.", "In r²SCAN, a gap as narrow as this crystal's is often half the real one, or less."]}, "run_times": {"this_property": ["Our DFT code, r²SCAN single point (2 atoms, 6×6×6 k-mesh): 4 s on 4 vCPUs (Intel Xeon).", "Our DFT code, r²SCAN DFPT Γ-point phonons, permittivity and Born charges with their ground state (2 atoms, 9×9×9 k-mesh, 9×9×9 k-mesh for the density and further k-points of its own for the field's response): 20 s on 4 vCPUs (Intel Xeon)."]}}